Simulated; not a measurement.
{"formula": "MoCoNi", "space_group": "Imm2", "property": "magnetic ground state among collinear orders", "method": {"name": "r²SCAN", "program": "dft", "known_error": "On metals of V to Ni other than oxides and halides in our tests, it told rightly whether a magnet has a net moment or is an antiferromagnet in 82 of 96, made strong magnets' net moments 14% too large on average, and gave moments to 13 of 22 that have no magnetic order. Its competing phases and elements may have used any of our builds. Put on one zero, their energies agreed within 0.13 meV per atom in nine of ten, but about one magnetic run in fifty ended in another state."}, "notes": ["The moments are spins alone, and a site's is that within a sphere whose radius is about 0.4 of its atom's shortest bond.", "r²SCAN puts the magnetic metals Cr, Fe and Co too low in energy beside many of their compounds, so one that has been made can seem unstable, most of all where that element is among its competing phases.", "Plain r²SCAN's moments in the antiferromagnetic metals that we tested were about right where the measured ones are large, but 1 to 2 μB too high where those are about 2 μB or less. Plain r²SCAN also gives moments, small or large, to many metals that have no magnetic order."], "caution": "Some of these results are doubtful; see the notes after them.", "structure": {"cell": {"a": 2.667, "b": 3.531, "c": 7.723}, "sites": [["Mo", "2a", 0, 0, 0], ["Co", "2a", 0, 0, 0.3295], ["Ni", "2a", 0, 0, 0.6703]], "relaxed_in": "r²SCAN", "starting_structure": "a calculated one from the Alexandria database"}, "values": {"magnetic_order": "antiferromagnetic", "kind_of_order_is_decided_in_this_method": true, "net_moment_μB_per_formula_unit": 0.0, "site_moments_μB": {"Mo": [0.11, -0.11], "Co": [1.27, -1.27], "Ni": [0.1, -0.1]}, "list_of_orders": [{"order": "the ground state's order (spins opposed in all of the Co–Co pairs at 2.75 Å, all at 3.43 Å, none at 4.40 Å and half at 4.45 Å)", "energy_meV_per_magnetic_atom": -42}, {"order": "spins opposed in all of the Co–Co pairs at 2.75 Å, half at 3.43 Å, half at 4.40 Å and half at 4.45 Å", "energy_meV_per_magnetic_atom": -35}, {"order": "spins opposed in all of the Co–Co pairs at 2.75 Å, none at 3.43 Å, all at 4.40 Å and half at 4.45 Å", "energy_meV_per_magnetic_atom": -31}, {"order": "spins opposed in half of the Co–Co pairs at 2.75 Å, none at 3.43 Å, half at 4.40 Å and 3/4 at 4.45 Å", "energy_meV_per_magnetic_atom": -28}, {"order": "parallel spins", "energy_meV_per_magnetic_atom": 0}]}, "ground_state": {"method": "r²SCAN", "program": "dft", "energy_above_hull_meV_per_atom": 105}, "notes_on_the_results": {"notes": ["By their coarse meshes of k-points, the list's energies can be several meV off.", "Spins are opposed in all of the Co–Co pairs at 2.67 Å and in all at 3.53 Å. The spins form alternating (110) layers, 2.1 Å apart.", "This is the lowest state found from ten collinear starts. The list's distances and energies, per Co, are from rougher runs with fewer k-points, on the structure relaxed from parallel spins. With the two compared states relaxed and with the full k-points, this state lies 53 meV per Co below parallel spins. The list leaves out further states, from −27 up."]}}